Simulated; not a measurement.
{"formula": "Sn3Se", "space_group": "Pmm2", "property": "electric field gradients and quadrupole couplings", "method": {"name": "r²SCAN+rVV10", "program": "dft", "known_error": "In our tests on 74 crystals, 83 quadrupole couplings of various elements lay typically 10% from the measured ones, and within 25% four times in five, though small ones can be far off."}, "notes": ["The gradients are for atoms at rest. Vzz is the tensor's principal value of largest size. A site's number counts its element's sites in the structure's order.", "Spin–orbit coupling is left out, which can move the gradients at and beside Sn. In our tests it moved some heavy elements' by next to nothing, and Bi's in Bi₂Se₃ by over half."], "caution": "Some of these results are doubtful; see the notes after them.", "structure": {"cell": {"a": 4.231, "b": 6.03, "c": 4.282}, "sites": [["Sn", "1a", 0, 0, 0], ["Sn", "1b", 0, 0.5, 0.0594], ["Sn", "1c", 0.5, 0, 0.5052], ["Se", "1d", 0.5, 0.5, 0.4963]], "relaxed_in": "r²SCAN+rVV10", "starting_structure": "a calculated one from the Alexandria database"}, "values": {"sites": {"Sn1": {"Vzz_1e21_V_per_m2": null}, "Sn2": {"Vzz_1e21_V_per_m2": -26.1, "asymmetry": 0.05}, "Sn3": {"Vzz_1e21_V_per_m2": 29.2, "asymmetry": 0.01}, "Se": {"Vzz_1e21_V_per_m2": 3.34, "asymmetry": 0.64, "Vzz_axis": "along a"}}}, "ground_state": {"method": "r²SCAN+rVV10", "program": "dft", "energy_above_hull_meV_per_atom": 75, "magnetic_order": "none"}, "notes_on_the_results": {"notes": ["In 10²¹ V/m², Vzz comes out as +0.43 (asymmetry 0.52) at Sn1. That isn't given as a value, since it changes much with the k-points.", "By Löwdin's projections, Se's p orbital along the axis of Vzz holds 1.46 electrons, and the two across it 1.51 each on average. These counts move charge from anions to cations, so they compare only between sites with like neighbours, and to about 0.03 electron. In our tests an imbalance of under 0.2 electron followed the gradient poorly.", "At Sn2 and Sn3, a coarser mesh of k-points may change the gradient by up to a quarter, or by 0.04 × 10²¹ V/m² where it is small."]}, "run_times": {"this_property": ["r²SCAN+rVV10 single point with electric field gradients, 2 runs (4 atoms): 22 s (3,528 k-points) and 43 s (8,788 k-points) on 16 vCPUs (AMD EPYC).", "r²SCAN+rVV10 single point (4 atoms, 1,936 k-points): 21 s on 16 vCPUs (AMD EPYC).", "Together these used 23 vCPU-minutes."]}}